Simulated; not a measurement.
{"formula": "CaVF5", "space_group": "P2_1/c", "property": "effective masses", "method": {"name": "r²SCAN+U without spin–orbit coupling or phonons, as the bare bands' conductivity masses, averaged over each edge's carriers at 300 K", "program": "The DFT code and BoltzTraP2 26.3.1"}, "notes": ["A carrier's mass is the harmonic mean over directions.", "The distance to the next band is the least at one k-point, among the states within 0.1 eV of the edge.", "The moments are held in their order, which a real crystal may have lost at 300 K. Another order, even of nearly the same energy, can halve or double a heavy mass.", "Values are capped at 50 mₑ. A heavier mass is only rough, and the interpolation's noise can make it far too light.", "These masses can depend strongly on the U, and with the same U two codes differed by a quarter in one of our tests. Real carriers in such a crystal may hop as small polarons, which are left out.", "Coordinates of k are in the reciprocal axes of the conventional cell.", "The remaining notes are on the crystal's structure and ground state.", "In our tests on five chlorides and bromides, the gap in r²SCAN with a U was up to 1.5 eV too narrow. We have tested no fluoride, whose gap may be several eV too narrow.", "r²SCAN+U can choose the wrong magnetic order, or give one to a crystal that really has none."], "caution": "Some of these results are doubtful; see the notes after them.", "structure": {"cell": {"a": 5.447, "b": 10.133, "c": 7.644, "beta": 110.15}, "sites": [["Ca", "4e", 0.0357, 0.0208, 0.2569], ["V", "4e", 0.3892, 0.2467, 0.5995], ["F", "4e", 0.0984, 0.1219, 0.5562], ["F", "4e", 0.1395, 0.1128, 0.0002], ["F", "4e", 0.3258, 0.6396, 0.3627], ["F", "4e", 0.3553, 0.1934, 0.3403], ["F", "4e", 0.389, 0.6023, 0.803]], "relaxed_in": "r²SCAN+U (U = 1 eV on V)", "starting_structure": "a calculated one from the Alexandria database"}, "values": {"electron_mass_mₑ": "over 50", "electron_masses_by_direction_mₑ": {"along a": "over 50", "along b": "over 50", "normal to the ab plane": "over 50"}, "electron_density_of_states_mass_mₑ": 36, "effective_density_of_conduction_states_at_300_K_per_cm3": 5.4e+21, "conduction_bottom_at": "zone-boundary point k = (0.5, 0, 0)", "distance_to_the_next_conduction_band_of_its_spin_eV": 0.01, "hole_mass_mₑ": "over 50", "hole_masses_by_direction_mₑ": {"at 2° from c": "over 50", "at 2° from the normal to the bc plane": "over 50", "along b": "over 50"}, "hole_density_of_states_mass_mₑ": 44, "effective_density_of_valence_states_at_300_K_per_cm3": 7.4e+21, "valence_top_at": "zone-boundary point k = (0.5, 0.5, 0)", "distance_to_the_next_valence_band_of_its_spin_eV": 0.01}, "ground_state": {"method": "r²SCAN+U", "program": "dft", "energy_above_hull_meV_per_atom": 0, "magnetic_order": "antiferromagnetic"}, "notes_on_the_results": {"notes": ["Electrons, whose edge lies at the zone-boundary point k = (0.5, 0, 0): 270 mₑ along a, 300 along b and 11000 normal to the ab plane, with a harmonic mean of 420. Their density-of-states mass, with all bands and valleys, is 35.8 mₑ. At the edge's own wavevector, the next band of its spin lies 0.06 eV higher. Among the states within 0.1 eV of the edge, that vertical distance falls to about 0.01 eV.", "The valence band comes within 0.02 eV of its top at the zone-boundary point k = (0.5, 0, 0) too.", "Holes, whose edge lies at the zone-boundary point k = (0.5, 0.5, 0): 170 mₑ at 2° from c, 810 at 2° from the normal to the bc plane and 1500 along b, with a harmonic mean of 390. Their band comes within 0.02 eV of that edge at the zone-boundary point k = (0.5, 0, 0), where the gap counts as direct. Their density-of-states mass, with all bands and valleys, is 44.2 mₑ. At the edge's own wavevector, the next band of its spin lies 0.01 eV lower. Among the states within 0.1 eV of the edge, that vertical distance is no smaller.", "The gap of these bands, 2.01 eV, is well under HSE06's, 3.78, but HSE06 can overstate the gaps of such compounds, so either may be the nearer."], "on_the_method": {"known_error": "We have no test on magnets or on bands as narrow as its electrons' and holes', whose masses depend strongly on the functional and the U, and whose real carriers often hop as small polarons."}}, "run_times": {"this_property": ["r²SCAN+U single point with band energies, 4 runs (28 atoms, 108 k-points, spin-polarised): from 48 s (bands at 40 k-points) to 3.0 min (bands at 320 k-points) on 16 vCPUs (AMD EPYC), summing to 7.0 min.", "BoltzTraP2, band interpolation and Boltzmann transport (28 atoms, 12 bands, 74 irreducible k-points): 3 s on 4 vCPUs (AMD EPYC).", "Together these used 1.9 vCPU-hours."]}}